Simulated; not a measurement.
{"formula": "ScZn2Si", "space_group": "P4/mmm", "property": "orbital make-up of the electronic states", "method": {"name": "r²SCAN, with Löwdin's projections of the states", "program": "our DFT code", "known_error": "In our tests on 61 crystals, our DFT code and VASP agreed within 0.05 eV on a centre and 1 point on a share nine times in ten, but another choice of orbitals often changes a share by 10 to 60% of itself, and typically moves a centre by 0.1 eV, or by 0.3 for an early metal's d and 0.7 for a metal's p."}, "notes": ["Our DFT code projects the states on free atoms' orbitals, made orthogonal by Löwdin's method, and our own script averages over energy, so counts and shares are approximate.", "A shell's centre is the mean energy of the middle 80% of its filled states, over all its element's atoms, and its marks are the means around their 10% and 90% points. Its count includes its share of the bonds, so a formally empty shell has one too.", "In our tests against measurement (in arXiv:1505.05245 and arXiv:2007.11150), r²SCAN put the d states of Zn and Cd 1.6 to 3.2 eV too high.", "Energies are from the Fermi level, and states are counted down to −17 eV. A shell may have gaps between its marks, so its centre is a mean and needn't be a level. Weight in a distant band can pull a mark far out, and the centre too.", "Densities of states are of both spins, and are converged to about 5%, except beside narrow peaks and in dips. Those at the Fermi level are averaged over about 0.1 eV, so beside a steep edge they take in its tail.", "The rest of the states lies in shells that aren't named, such as most elements' outer s, or in no orbital, as between the atoms. Most metals' empty p shells aren't projected on, so their neighbours' counts and shares take in part of that weight.", "The d shell of Sc is wide enough to take in part of the neighbours' states, so its weight in the filled states and at the Fermi level can be too high."], "values": {"filled_shells": {"Sc 3d": {"electrons_per_atom": 2.4, "centre_eV": -2.23, "lower_mark_eV": -6.6, "upper_mark_eV": -0.5}, "Zn 3d": {"electrons_per_atom": 10.0, "centre_eV": -7.67, "lower_mark_eV": -8.0, "upper_mark_eV": -7.3}, "Si 3p": {"electrons_per_atom": 3.5, "centre_eV": -3.33, "lower_mark_eV": -7.1, "upper_mark_eV": -1.2}}, "states_at_the_fermi_level_per_eV_per_atom": 0.25, "mean_states_per_eV_per_atom_in_ranges_from_the_fermi_level": {"−1.5 to 0 eV": 0.37, "−0.3 to 0 eV": 0.23, "0 to 0.3 eV": 0.26, "0 to 1.5 eV": 0.34}, "shares_at_the_fermi_level_percent": {"Sc 3d": 54, "Si 3p": 14, "Zn 3d": 2, "the rest": 30}, "states_at_the_fermi_level_per_eV_per_atom_of_its_element": {"Sc 3d": 0.53, "Zn 3d": 0.007, "Si 3p": 0.14}}, "structure": {"cell": {"a": 3.899, "c": 4.122}, "sites": [["Sc", "1a", 0, 0, 0], ["Zn", "2e", 0, 0.5, 0.5], ["Si", "1c", 0.5, 0.5, 0]], "relaxed_in": "r²SCAN", "starting_structure": "a calculated one from the Alexandria database"}, "ground_state": {"method": "r²SCAN", "program": "our DFT code", "energy_above_hull_meV_per_atom": 60, "magnetic_order": "none"}, "notes_on_the_results": {"notes": ["Within 1.5 eV of the Fermi level the density of states, per eV and atom and averaged over about 0.1 eV, is highest (0.57) at −1.20 eV. Within 1.5 eV of the Fermi level it is lowest (0.23) at −0.25 eV."]}, "run_times": {"this_property": ["Our DFT code, r²SCAN single point with density of states (4 atoms, 9×9×9 k-mesh, 4,624-point k-mesh for the density of states): 15 s on 4 vCPUs (AMD EPYC)."]}}